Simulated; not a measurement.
{"title": "Electromigration: the electrons' wind on Au as it jumps into a vacancy of AuAl2", "method": "Plane-wave PAW DFT, at 570 eV with a Fermi–Dirac smearing of 0.1 eV and no spin–orbit coupling, in a cell of 81 sites at the cold lattice. r²SCAN relaxed this named jump's ends, from shaken starts, and its path, by a nudged elastic band of five images that also tried three routes to the side, and searched its start and top for lower electronic states. Other routes through the crystal weren't searched here. On a spline through that band, and with no further relaxation, 23 images gave self-consistent Hamiltonians on 4×4×4 k-points, which the program projected on s, p and d orbitals on 2×2×2. The highest energy is that of a parabola through the top three. The wind is from our own script, and not from that program. It sets each Hamiltonian into the infinite crystal, solves for the scattered waves at the Fermi level (broadened by 0.06 eV) to all orders, fills them as a current would with one relaxation time for all, and sums their work on the atom and its yielding neighbours. Between images it interpolates the Hamiltonians by a cubic, and takes more points of that wherever the force peaks. PBEsol, RPBE and LAK take the same path, scaled to each one's own volume of the crystal, and start from the same spin state. This is a jump in the bulk, whereas atoms in a thin line mostly move along its boundaries and faces. LAK's energies aren't given.", "our tests": "From cells of 64 sites to ones of 108 or 125, r²SCAN's K changed by 1 to 11% for the own atoms of Al, Cu and Mo, by 9 µΩ·cm (over half of a value near zero) for Rh's, and by 40% for Ni in NiAl. From about 100 sites to twice as many, it changed by 7% for that jump and by 4% for one of Al in CuAl2. Twice as many images changed it by 2% or less for Mn in Cu and Nb in Al3Nb, by 3 and 12 µΩ·cm (17% and nearly all, of values near zero) for Ir in IrAl and Rh in RhSi, and by 6 to 48% for Co in Cu, Rh, Ir, W and Co2Si, whose electronic state seems to switch on the way. A band of 11 images changed it by at most 5% in five crooked jumps, and twice the broadening raised Mo's by 11%. On unrelaxed jumps in PBEsol, a rough second route through the program's own linear response gave the force at the top within about 15% in Cu and Al and 35% in Mo. The single relaxation time is untested, and matters most where electrons and holes nearly cancel.", "lab check": "This method missed its lab check. Against 14 firmly measured effective charges times resistivities, nearly all in noble or simple metals, the main method had the wrong sign in 1 (sodium, whose cold cell distorted), and erred by a factor of 1.7 on average, with a wrong sign counted as tenfold. Against 14 less certain ones it had the wrong sign in 4, and the factor was 3.3. In transition metals its sign was wrong in 3 of 4. Most measurements include the direct force, and laboratories differ severalfold. We found none for Ru, Mo, Rh, Ir, W or a compound.", "host": {"formula": "AuAl2", "structure": "fluorite", "space group": "Fm-3m (225)", "a, b and c in r²SCAN, Å": [6.012, 6.012, 6.012]}, "jump": {"sites": "from the Au site to another", "length, Å": 4.25, "in units of a, b and c": [0.0, 0.5, 0.5], "its path, in r²SCAN": "With its copies this jump leads through the whole crystal. The path bends 1.9 Å off the straight line."}, "result": {"about": "K is the current's work over the whole jump, divided by the jump's length, the charge e and the current density. It's negative where the atom is pushed along the electrons' flow, towards the anode, and K over the metal's resistivity is the wind's part of this jump's effective charge Z*. The field's direct force isn't in it. An element's measured Z* combines all the jumps that carry it through the crystal, and a solute's also has the flow of vacancies around it.", "the wind's coefficient K, in µΩ·cm, for a current along the jump": {"r²SCAN": -259, "PBEsol": -251, "RPBE": -243, "LAK": -252}, "K with the Fermi level 0.05 eV lower and higher, in r²SCAN": [-257, -261], "direction": "As calculated, with the current along the jump, the wind pushes it along the electrons' flow in each method, and their range is 6% of their mean.", "the size of its mean force at 10 MA/cm², in r²SCAN, eV/µm": 0.26, "the highest energy over the start, with no current, eV": {"r²SCAN": 2.98, "PBEsol": 2.8, "RPBE": 2.54}, "rates": {"about": "The common logarithm of (kT/h) exp(−E/kT), per second, for this jump once the vacancy is there, with the highest energy as E. The prefactor is assumed, so it may be a power of ten or two off. In our tests, larger cells changed such barriers by up to 7%, or by up to about 2.5 powers of ten at 105 °C.", "105 °C": {"r²SCAN": -26.8, "PBEsol": -24.4, "RPBE": -21.0}, "400 °C": {"r²SCAN": -9.2, "PBEsol": -7.8, "RPBE": -5.9}}}, "along the path, in r²SCAN": {"the atom's progress along the jump at each image, Å": [0.02, 0.2, 0.39, 0.6, 0.83, 1.08, 1.33, 1.55, 1.74, 1.89, 2.01, 2.11, 2.19, 2.3, 2.44, 2.64, 2.88, 3.14, 3.4, 3.63, 3.84, 4.04, 4.23], "energy at each image, eV": [0.0, 0.14, 0.49, 0.99, 1.67, 2.4, 2.85, 2.96, 2.93, 2.91, 2.89, 2.88, 2.89, 2.9, 2.92, 2.98, 2.91, 2.45, 1.72, 1.06, 0.54, 0.16, 0.0], "K in each stretch between images, µΩ·cm": [-67, -121, -191, -292, -405, -426, -298, -178, -170, -259, -407, -333, -298, -194, -185, -307, -439, -400, -278, -185, -123, -70], "its nearest atoms in r²SCAN, Å": {"at the start": ["4 Al at 2.60", "4 Al at 2.62"], "at the top": ["2 Al at 2.46", "2 Al at 2.51"]}, "the whole defect's resistivity, µΩ·cm per at.%": {"by our script, with Ziman's formula, along the jump": {"at the start": 6.76, "at the middle image": 14.4}}}, "series": ["The electrons' wind on the host atoms in conductors for wiring"], "structures, in r²SCAN": {"crystal": {"primitive vectors, Å": [[0.0, 3.0062, 3.0062], [3.0062, 0.0, 3.0062], [3.0062, 3.0062, 0.0]], "atoms, Å": ["Al 1.5031 1.5031 1.5031", "Al 4.5093 4.5093 4.5093", "Au 0 0 0"], "supercell, in primitive vectors": [[3, 0, 0], [0, 3, 0], [0, 0, 3]]}, "the jump's two sites, Å": [[0.0, 0.0, 0.0], [0.0, 3.0062, 3.0062]], "the atom and its nearest at the start, from its first site": ["Au 0 0.016 0.016", "Al -1.501 -1.503 1.502", "Al -1.501 1.502 -1.504", "Al 1.501 -1.503 1.502", "Al 1.501 1.502 -1.503", "Al 1.504 -1.502 -1.502", "Al -1.504 -1.502 -1.502", "Al 1.44 1.566 1.566", "Al -1.44 1.566 1.566", "Au 2.989 3.006 0.019", "Au 2.989 0.019 3.006", "Au -2.989 0.019 3.006", "Au -2.989 3.006 0.019", "Au 0 -3.003 3.006", "Au 0 3.006 -3.003", "Au -3.007 -3.004 0", "Au -3.007 0 -3.004", "Au 3.007 0 -3.004", "Au 3.007 -3.004 0", "Au 0 -3.02 -3.02"], "the atom and its nearest at the top, from its first site": ["Au 0 1.99 0.199", "Al 1.611 1.938 2.062", "Al -1.611 1.937 2.062", "Al -1.615 1.555 -1.667", "Al 1.614 1.554 -1.667", "Au 3 3.049 0.016", "Au -3 3.049 0.017", "Al -1.509 4.607 1.507", "Al 1.509 4.607 1.507", "Au 0 3.064 -3.06", "Al -1.519 4.572 -1.528", "Al 1.519 4.572 -1.528", "Al -1.46 -1.484 1.475", "Al 1.46 -1.484 1.475", "Au 0 6.038 0.015", "Al 1.411 -1.549 -1.526", "Al -1.412 -1.55 -1.527", "Au 2.959 -0.002 3.01", "Au -2.959 -0.002 3.01", "Al -4.488 1.505 1.511", "Al 4.488 1.505 1.511"]}, "run_times": ["r²SCAN relaxation of the perfect crystal (3 atoms): 7 s on 8 vCPUs (Intel Xeon).", "r²SCAN relaxations and nudged elastic band in the DFT code (80 atoms): 2,679 s on 16 vCPUs (Intel Xeon 6975P-C).", "r²SCAN single points along a jump, with their models in local orbitals, in the DFT code (80 atoms): 6,192 s on 16 vCPUs (Intel Xeon).", "PBEsol stresses of the perfect crystal, for its volume, in the DFT code (3 atoms): 10 s on 8 vCPUs (AMD EPYC).", "PBEsol single points along a jump, with their models in local orbitals, in the DFT code (80 atoms): 10,900 s on 16 vCPUs (Intel Xeon).", "RPBE stresses of the perfect crystal, for its volume, in the DFT code (3 atoms): 10 s on 8 vCPUs (AMD EPYC).", "RPBE single points along a jump, with their models in local orbitals, in the DFT code (80 atoms): 5,382 s on 16 vCPUs (Intel Xeon 6975P-C).", "LAK stresses of the perfect crystal, for its volume, in the DFT code (3 atoms): 8 s on 8 vCPUs (AMD EPYC).", "LAK single points along a jump, with their models in local orbitals, in the DFT code (80 atoms): 3,666 s on 16 vCPUs (AMD EPYC).", "r²SCAN residual resistivity in the DFT code (80 atoms): 222 s on 16 vCPUs (AMD EPYC 9755)."]}